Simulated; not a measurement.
{"formula": "Ti2Mn3Ge", "space_group": "P6_3/mmc", "property": "relaxed structure and formation energy", "method": {"name": "r²SCAN", "program": "dft", "known_error": "On magnetic metals in our tests, it missed measured formation enthalpies by 0.08 eV per atom and volumes by 2% on average. Its competing phases and elements may have used any of our builds. Put on one zero, their energies agreed within 0.13 meV per atom in nine of ten, but about one magnetic run in fifty ended in another state."}, "notes": ["A learned potential took the relaxation's first steps, and DFT finished it. No distortion of lower symmetry was looked for, except any that an order of spins or orbitals brings, so the crystal may be unstable against one.", "The hull is built from a list of measured and predicted phases of these elements, in the same method. Most of those were relaxed by a learned potential and then loosely by DFT, which in a few left the potential's cell as it was.", "In our tests the cohesive energies of 22 transition metals missed by 0.4 eV per atom on average, and a compound carries its elements' errors in proportion.", "The states at the Fermi level are averaged over about 0.1 eV.", "The formation energy is relative to ω-Ti (lower in r²SCAN than its usual form), antiferromagnetic δ-Mn (lower in r²SCAN than its usual form) and diamond Ge.", "Our list of phases has no other structure of this formula, so none was compared.", "r²SCAN can give a metal moments that are too large, or that the real one lacks, and can choose the wrong order."], "caution": "Some of these results are doubtful; see the notes after them.", "values": {"formation_energy_eV_per_atom": -0.292, "energy_above_hull_meV_per_atom": 59, "cohesive_energy_eV_per_atom": 4.11, "band_gap_eV": 0.0, "states_at_fermi_level_per_eV_per_atom": 0.58, "unenhanced_sommerfeld_coefficient_mJ_per_K2_per_mol_of_atoms": 1.38, "density_g_per_cm3": 6.51, "volume_Å3_per_atom": 14.17, "magnetic_order": "ferrimagnetic", "kind_of_order_is_decided_in_this_method": false, "net_moment_μB_per_formula_unit": 1.05, "dimensions_of_bonding": 3, "is_polar": false, "nearest_neighbours_Å": {"Mn–Mn": 2.37, "Mn–Ge": 2.51, "Ti–Ge": 2.89}, "neighbours": {"Ti": "3 Ge at 2.89 Å, 9 Mn at 2.89 Å and 4 Ti (3 at 3.02 and 1 at 3.03 Å)", "Mn": "4 Mn (2 at 2.37 and 2 at 2.55 Å), 2 Ge at 2.51 Å and 6 Ti at 2.89 Å [icosahedron]", "Ge": "6 Mn at 2.51 Å and 6 Ti at 2.89 Å [icosahedron]"}, "lowest_mixture_of_other_formulas": [{"formula": "Ti5Ge3", "space_group": "P6_3/mcm", "share_of_atoms": 0.444, "formation_energy_eV_per_atom": -0.75, "structure_is_from": "the Materials Project"}, {"formula": "Mn", "share_of_atoms": 0.389}, {"formula": "TiMn2", "space_group": "Cmcm", "share_of_atoms": 0.167, "formation_energy_eV_per_atom": -0.107, "structure_is_from": "the Materials Project"}], "energy_above_that_mixture_meV_per_atom": 59}, "structure": {"cell": {"a": 4.918, "c": 8.116}, "sites": [["Ti", "4f", "1/3", "2/3", 0.0634], ["Mn", "6h", 0.8271, 0.6542, 0.25], ["Ge", "2a", 0, 0, 0]], "relaxed_in": "r²SCAN", "before_relaxation": {"source": "a calculated one from the Alexandria database", "space_group": "P6_3/mmc", "cell": {"a": 4.811, "c": 7.901}, "sites": [["Ti", "4f", "1/3", "2/3", 0.0673], ["Mn", "6h", 0.8235, 0.647, 0.25], ["Ge", "2a", 0, 0, 0]]}}, "notes_on_the_results": {"notes": ["The relaxed crystal is itself among the listed phases, one from Alexandria.", "The magnetic order is undecided, since the runs disagree on how the lowest states rank.", "In its magnetic order, a distortion strains the crystal by up to 2.0% and shifts atoms by up to 0.04 Å, which is averaged out in the structure that is given."]}, "run_times": {"relaxation_and_ground_state": ["The learned potential PET-OMat, first guess at the structure, which DFT may not use (12 atoms): 8 s on 4 vCPUs (AMD EPYC).", "r²SCAN single point, 2 runs (12 atoms, spin-polarised): 27 s (75 k-points) and 36 s (245 k-points, light settings) on 4 vCPUs.", "r²SCAN relaxation, 2 runs (12 atoms, 320 k-points): 25 s (8 steps) and 1.7 min (spin-polarised, 10 steps) on 4 vCPUs (Intel Xeon Platinum 8488C).", "r²SCAN relaxation, 2 runs (12 atoms, 320 k-points, spin-polarised): 31 s (6 steps) and 52 s (7 steps) on 16 vCPUs (AMD EPYC).", "r²SCAN single point, 41 runs (12 atoms): from 7 s (245 k-points, light settings) to 55 s (245 k-points, spin-polarised, light settings) on 4 vCPUs (AMD EPYC), summing to 23 min.", "r²SCAN single point, 36 runs (spin-polarised): from 9 s to 43 s (both of those: 12 atoms, 245 k-points, light settings) on 16 vCPUs, summing to 13 min.", "r²SCAN single point with band energies (12 atoms, 480 k-points, bands at 219 k-points, spin-polarised): 31 s on 16 vCPUs (AMD EPYC).", "Together these used 5.7 vCPU-hours."]}}